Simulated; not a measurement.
{"formula": "Fe2PtCu", "space_group": "Cmmm", "property": "electric field gradients and quadrupole couplings", "method": {"name": "r²SCAN", "program": "dft", "known_error": "These runs use the DFT code's usual PAW data, as the ground state did."}, "notes": ["The gradients are for atoms at rest. Vzz is the tensor's principal value of largest size. A coupling is the size of eQVzz/h, for the isotope's tabulated quadrupole moment Q (Stone, IAEA, INDC(NDS)-0833, 2021).", "Spin–orbit coupling is left out, which can move the gradients at and beside Pt. In our tests it moved some heavy elements' by next to nothing, and Bi's in Bi₂Se₃ by over half.", "We haven't compared a gradient at Pt with measurement, so the known error doesn't cover it.", "The gradients are those of the magnetic state, whose order, uneven filling of the orbitals or slight distortion can give a site a gradient or an asymmetry that the structure's symmetry forbids. Where it makes a site's atoms differ, the largest is given. An NQR line leaves out the hyperfine field of that order, which would split it.", "The remaining notes are on the crystal's structure and ground state.", "r²SCAN puts the magnetic metals Cr, Fe and Co too low in energy beside many of their compounds, so one that has been made can seem unstable, most of all where that element is among its competing phases.", "r²SCAN can give a metal moments that are too large, or that the real one lacks, and can choose the wrong order."], "caution": "Some of these results are doubtful; see the notes after them.", "structure": {"cell": {"a": 5.16, "b": 7.547, "c": 2.667}, "sites": [["Fe", "4e", 0.25, 0.25, 0], ["Pt", "2c", 0.5, 0, 0.5], ["Cu", "2d", 0, 0, 0.5]], "relaxed_in": "r²SCAN", "starting_structure": "a calculated one from the Alexandria database"}, "values": {"sites": {"Fe": {"Vzz_1e21_V_per_m2": 4.84, "asymmetry": 0.23}, "Pt": {"Vzz_1e21_V_per_m2": -8.39, "asymmetry": 0.8, "Vzz_axis": "along c (towards a neighbouring Pt)"}, "Cu": {"Vzz_1e21_V_per_m2": -1.56, "asymmetry": 0.22, "isotope": "63Cu", "quadrupole_coupling_size_MHz": 8.32, "highest_NQR_line_MHz": 4.19}}}, "ground_state": {"method": "r²SCAN", "program": "dft", "energy_above_hull_meV_per_atom": 66, "magnetic_order": "ferromagnetic"}, "notes_on_the_results": {"notes": ["By Löwdin's projections in the DFT code, Pt's d orbitals hold 9.06 electrons, and dxy + dx²−y² − (dxz + dyz)/2 − dz² is +0.04, with z along the axis of Vzz. These counts move charge from anions to cations, so they compare only between sites with like neighbours, and to about 0.03 electron. A positive imbalance makes Vzz more positive, but uneven p orbitals, which aren't counted, often outweigh it.", "The gradient at Pt is what is left of large parts that cancel.", "At Fe and Cu, a coarser mesh of k-points may change the gradient by up to a quarter, or by 0.04 × 10²¹ V/m² where it is small."]}, "run_times": {"this_property": ["r²SCAN single point with electric field gradients (4 atoms, 20,328 k-points, spin-polarised): 2.5 min on 16 vCPUs (Intel Xeon).", "r²SCAN single point with electric field gradients on a coarser k-mesh as a check (4 atoms, 8,100 k-points, spin-polarised): 61 s on 16 vCPUs (Intel Xeon).", "r²SCAN single point (4 atoms, 3,888 k-points, spin-polarised): 39 s on 16 vCPUs (Intel Xeon).", "Together these used 66 vCPU-minutes."]}}